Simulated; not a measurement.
{"formula": "LiVCl2F4", "space_group": "I4/mmm", "property": "band gap", "method": {"name": "HSE06, without phonons or spin–orbit coupling, but for the values that name the coupling", "program": "dft", "known_error": "We have no test on such crystals, and in our tests on other compounds of early transition metals HSE06 was usually wider than the measured gap, mostly an edge of absorption, by 0.4 to 1.0 eV."}, "notes": ["Coordinates of k are in the reciprocal axes of the conventional cell."], "caution": "The crystal's structure or ground state is in some doubt; see the notes after the results.", "values": {"band_gap_eV": 2.29, "gap_type": "direct", "valence_top_at": "zone-boundary point k = (0.5, 0.5, 0)", "conduction_bottom_at": "zone-boundary point k = (0.5, 0.5, 0)", "least_direct_gap_eV": 2.29, "band_gap_with_spin_orbit_eV": 2.29}, "structure": {"cell": {"a": 5.238, "c": 9.845}, "sites": [["Li", "2a", 0, 0, 0], ["V", "2b", 0, 0, 0.5], ["Cl", "4e", 0, 0, 0.2731], ["F", "8h", 0.2585, 0.2585, 0]], "relaxed_in": "r²SCAN+rVV10", "starting_structure": "a calculated one, made by putting other elements into a structure from the Materials Project or the Crystallography Open Database and relaxing it with the learned potential PET-OMat"}, "ground_state": {"method": "r²SCAN+rVV10", "program": "dft", "energy_above_hull_meV_per_atom": 56, "band_gap_eV": 1.45, "magnetic_order": "none"}, "notes_on_the_results": {"notes": ["Spin–orbit coupling doesn't change the gap in r²SCAN on this structure, and so is taken not to change HSE06's.", "The remaining notes are on the crystal's structure and ground state.", "The crystal's relaxation began in space group C2/m with 8 atoms in the primitive cell, and ended within 0.03 Å of the higher symmetry of space group I4/mmm.", "The crystal's strongest bonds, judged by their lengths, formed layers before its relaxation, and now form a three-dimensional network."]}, "run_times": {"this_property": ["HSE06 single point with band energies (8 atoms, 5×5×5 k-mesh, bands at 10 k-points): 21 s on 16 vCPUs (Intel Xeon).", "r²SCAN single point, 2 runs (8 atoms): 7 s (72 k-points) and 13 s (288 k-points) on 4 vCPUs (Intel Xeon).", "r²SCAN single point with band energies, 2 runs (8 atoms, 72 k-points): 11 s (bands at 39 k-points) and 24 s (bands at 143 k-points) on 4 vCPUs (Intel Xeon).", "r²SCAN+SOC single point with band energies (8 atoms, 72 k-points, with a search for the band edges over many further k-points): 11 s on 16 vCPUs (Intel Xeon).", "Together these used 12 vCPU-minutes.", "Of these, the runs added for a study of the band edges with spin–orbit coupling (methods run: r²SCAN, r²SCAN+SOC) used 6.6 vCPU-minutes.", "A calculation may also rest on runs that weren't added for it."]}}